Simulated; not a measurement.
{"material": "amorphous SiO₂/largely crystalline HfO₂ with an oxide layer of 75% C and 25% Al", "family": "dipole layers between amorphous silica and largely crystalline hafnia", "design": {"dopant": "C", "codopant": "Al", "share": 25}, "added_cations_1e14_per_cm2": {"Al": 1.81, "C": 5.44}, "method": "Learned potentials made this structure. NEP89 quenched the two films, and PET-MAD relaxed them, and then, with every mass set to 25 u, melted the middle of the stack at 5000 K, held it at 3200 K for 4.5 ps, cooled it to 1400 K in 9 ps and then to 100 K, and relaxed it. r²SCAN at 500 eV (PAW, Γ point, dipole correction) then relaxed it for up to 12 steps, towards 0.12 eV/Å. Atoms tagged 0 stayed where the potentials put them, and those tagged 2 moved as one body. The undoped stacks' and crystalline oxides' values were calculated beforehand in the DFT code, with the same PAW files. A threshold shift is the vacuum step of a blank, which is the same stack with a layer of HfO₂, less this stack's. In trials with C alone, no chain of bonds joined the silica to the hafnia in 12 of 16 cells. The shift of such a cell is that of two separate faces with the oxide between them, and not of a bonded gate stack. About half of the carbon was free CO₂.", "check_against_measurements": "This method missed its check: for six elements, differences between mean shifts were 0.32 V off, where 0.25 was allowed and predicting no change gives 0.44. That supports a large change's direction, and not its size. The other quantities are unchecked. Measured with Al alone, in other stacks: +40 mV for each 10¹⁴/cm² (Suarez-Segovia et al., IEEE Electron Device Letters), and +0.12 V for 0.56 nm of its oxide (Zheng et al., IEEE Transactions on Electron Devices, 2022). No measured shift was compared for C.", "limits": "There is no silicon channel, gate metal or fixed charge, and the layer was put at the interface by hand. The potentials have no explicit long-range electrostatics. PET-MAD's energies favour large dipoles more than r²SCAN's do, so it probably exaggerates differences between layers. The slab's free faces can set its gap. The melt's height is fixed by an assumed volume for each oxide, which the added thickness mostly repeats.", "note": "This is one small glass. Its step scatters from glass to glass by 0.6 to 1.2 V, depending on the layer, so only the mean of many is a prediction. A state's shares are as the DFT code divides it among the atoms, and another division would give other shares.", "zero_of_the_shifts": "The blank only adds HfO₂ to HfO₂, which should shift nothing, yet its vacuum step lies 0.26 ± 0.05 V from that of the stack with no layer, for an unknown cause. So the zero of these shifts is unsure by about that much, and those from the blank were mostly more negative than the measured ones.", "threshold_shift_of_all_cells_V": {"mean": -0.354, "standard_error": 0.119, "cells": 121, "mean_from_the_stack_with_no_layer": -0.088}, "r2SCAN": {"vacuum_step_hafnia_less_silica_eV": -0.457, "slab_gap_eV": 4.363, "highest_filled_state_shares": {"Si": 0.0, "O": 0.95, "Hf": 0.05, "C": 0.0, "Al": 0.0}, "lowest_empty_state_shares": {"Si": 0.03, "O": 0.53, "Hf": 0.03, "C": 0.41, "Al": 0.01}, "threshold_shift_V": -1.475, "largest_force_left_eV_per_angstrom": 1.59, "dopants": {"Al": {"effective_coordination_number": 4.26, "oxygen_bond_angstrom": 1.821, "share_of_its_oxygens_on_Si": 0.11, "share_of_its_oxygens_on_Hf": 0.89}, "C": {"effective_coordination_number": 2.16, "oxygen_bond_angstrom": 1.182, "share_of_its_oxygens_on_Si": 0.0, "share_of_its_oxygens_on_Hf": 0.31}}, "Si_O_Si_bridges": 47, "oxygens_on_one_Si": 2, "O_O_bonds": 0}, "structure_from_the_learned_potentials": {"cell_angstrom": [10.5, 10.5, 30.0], "elements": "Si O O O O Si Si O O O Si O Si O O Si Si O Si Si O O O O O O O Si O O Si O O O O O O O Si O Si Si O O Si O Si O O O O Si O O O O Si O O O Si O O Si O O Si O O Si Si Si O Hf Hf O O O O O O O O Hf O Hf O O O O O Hf O Hf O Hf O O O O O Hf Hf O O Hf Hf O O O O O Hf Hf O O O O Hf Hf O O O O Hf Hf O O O O Hf Hf O O Hf Hf O Hf Hf O O O Hf O C O O O O C O O C C O O Al O O Al O C O O C O O", "tags": "00000101101101110010101010110010110000110110010101101101111000011010010022122212111111222121212112212111221211122211112212211211122222211221221111111111111111111111111", "positions_angstrom": [[2.89, 8.423, 5.88], [7.888, 6.806, 6.228], [8.286, 2.009, 7.207], [9.665, 8.575, 5.732], [4.387, 8.602, 5.305], [9.335, 2.047, 12.566], [6.776, 9.222, 8.762], [4.166, 3.29, 9.905], [0.493, 5.021, 13.002], [8.072, 8.752, 7.898], [10.431, 8.624, 11.276], [0.144, 5.108, 10.398], [1.938, 3.24, 6.947], [7.378, 10.456, 9.658], [8.563, 6.085, 13.521], [9.52, 6.127, 9.852], [1.843, 8.073, 8.421], [3.144, 2.26, 6.468], [8.129, 7.046, 12.271], [1.388, 6.0, 6.422], [6.219, 2.005, 10.637], [4.971, 0.527, 5.715], [1.287, 8.346, 12.159], [1.742, 9.541, 5.523], [8.276, 6.189, 10.898], [8.966, 5.626, 8.417], [10.238, 7.601, 9.997], [9.509, 4.752, 13.619], [0.643, 9.047, 7.88], [0.4, 2.81, 6.643], [0.446, 1.075, 10.176], [2.182, 4.626, 6.184], [4.102, 8.166, 11.821], [8.769, 3.57, 12.79], [7.006, 9.18, 5.47], [5.868, 2.868, 6.159], [1.496, 6.551, 7.953], [10.315, 5.756, 6.124], [2.599, 7.732, 11.4], [6.088, 8.251, 9.901], [8.16, 8.385, 6.303], [6.953, 0.641, 11.082], [8.108, 1.026, 12.157], [10.125, 0.452, 6.252], [8.85, 5.644, 6.793], [2.051, 1.402, 10.059], [0.329, 9.528, 6.342], [2.4, 8.256, 9.892], [4.987, 1.571, 8.219], [10.288, 2.084, 11.256], [2.416, 6.137, 11.529], [9.874, 1.693, 7.224], [0.065, 10.101, 10.691], [5.937, 10.075, 11.798], [2.157, 7.042, 5.445], [3.377, 6.47, 19.113], [5.654, 8.499, 11.464], [2.062, 3.648, 11.28], [9.124, 8.348, 12.208], [5.635, 9.435, 7.635], [4.702, 1.822, 6.626], [6.578, 3.609, 8.521], [3.113, 8.473, 7.497], [1.259, 5.0, 11.566], [9.467, 0.264, 16.281], [1.97, 3.516, 8.532], [2.585, 2.948, 9.924], [10.328, 1.296, 8.709], [8.047, 4.34, 6.329], [5.524, 2.642, 9.328], [7.188, 3.207, 7.051], [5.518, 9.542, 6.021], [3.459, 2.146, 22.868], [10.458, 0.676, 24.261], [5.139, 7.56, 19.447], [6.954, 2.146, 22.872], [5.203, 4.633, 24.637], [5.209, 7.075, 24.688], [5.173, 8.797, 21.043], [5.21, 9.883, 24.634], [10.472, 3.282, 19.234], [6.785, 6.351, 18.969], [8.683, 8.729, 20.939], [3.39, 10.24, 20.528], [8.885, 2.982, 17.22], [10.456, 4.747, 20.631], [10.455, 4.674, 22.68], [10.453, 7.397, 22.875], [10.464, 9.925, 22.676], [6.904, 1.099, 18.99], [1.711, 9.88, 24.631], [10.197, 2.114, 15.928], [3.456, 4.675, 22.682], [3.397, 4.965, 20.52], [10.456, 2.149, 22.874], [6.945, 4.996, 20.522], [2.71, 0.932, 12.969], [3.457, 7.395, 22.878], [8.704, 4.634, 24.636], [6.916, 3.594, 19.069], [6.961, 7.393, 22.869], [8.566, 2.299, 19.316], [8.6, 7.479, 18.998], [1.802, 3.514, 20.993], [1.711, 1.822, 24.684], [3.459, 0.676, 24.259], [1.867, 2.362, 19.04], [8.702, 7.078, 24.695], [1.483, 6.044, 20.522], [4.889, 4.503, 15.586], [8.618, 3.512, 21.022], [3.463, 9.92, 22.677], [6.957, 5.927, 24.264], [8.705, 3.264, 23.163], [5.194, 3.542, 21.021], [8.805, 0.786, 20.696], [5.172, 6.061, 20.859], [3.562, 1.127, 18.97], [6.956, 0.678, 24.263], [8.706, 8.513, 23.16], [1.278, 2.189, 17.056], [1.704, 4.63, 24.636], [8.71, 9.886, 24.628], [9.231, 6.058, 17.69], [5.227, 2.264, 19.441], [1.706, 8.511, 23.16], [8.849, 5.996, 20.467], [1.77, 8.799, 21.1], [5.209, 0.806, 20.844], [5.204, 1.827, 24.69], [5.206, 3.266, 23.162], [5.21, 8.512, 23.161], [1.7, 7.072, 24.69], [6.957, 9.923, 22.679], [10.452, 5.926, 24.266], [6.995, 10.174, 20.533], [8.955, 8.938, 17.393], [1.707, 3.264, 23.16], [3.454, 5.925, 24.267], [9.678, 4.314, 15.201], [8.704, 1.826, 24.69], [6.958, 4.671, 22.681], [10.422, 9.852, 20.486], [6.878, 8.799, 19.095], [6.951, 0.855, 15.0], [3.592, 0.355, 16.03], [9.756, 0.237, 18.48], [7.384, 1.932, 14.969], [4.62, 2.081, 13.606], [3.664, 1.509, 13.27], [10.125, 1.711, 13.938], [0.223, 8.19, 19.251], [4.29, 1.148, 16.483], [9.388, 10.103, 17.399], [5.039, 1.954, 16.874], [4.754, 7.558, 14.822], [1.942, 7.618, 19.67], [6.482, 10.301, 15.056], [3.514, 3.627, 18.994], [8.902, 4.692, 16.776], [5.16, 8.048, 17.046], [5.982, 4.718, 15.84], [3.344, 8.845, 19.144], [7.089, 4.995, 16.089], [4.945, 7.815, 15.928], [6.599, 7.556, 12.408], [1.457, 0.739, 20.247]]}, "structure_after_r2SCAN": {"cell_angstrom": [10.5, 10.5, 30.0], "elements": "Si O O O O Si Si O O O Si O Si O O Si Si O Si Si O O O O O O O Si O O Si O O O O O O O Si O Si Si O O Si O Si O O O O Si O O O O Si O O O Si O O Si O O Si O O Si Si Si O Hf Hf O O O O O O O O Hf O Hf O O O O O Hf O Hf O Hf O O O O O Hf Hf O O Hf Hf O O O O O Hf Hf O O O O Hf Hf O O O O Hf Hf O O O O Hf Hf O O Hf Hf O Hf Hf O O O Hf O C O O O O C O O C C O O Al O O Al O C O O C O O", "tags": "00000101101101110010101010110010110000110110010101101101111000011010010022122212111111222121212112212111221211122211112212211211122222211221221111111111111111111111111", "positions_angstrom": [[2.89, 8.423, 5.88], [7.888, 6.806, 6.228], [8.286, 2.009, 7.207], [9.665, 8.575, 5.732], [4.387, 8.602, 5.305], [9.236, 2.071, 12.413], [6.776, 9.222, 8.762], [4.152, 3.359, 9.867], [0.421, 4.936, 13.018], [8.072, 8.752, 7.898], [10.404, 8.634, 11.257], [0.11, 5.123, 10.422], [1.938, 3.24, 6.947], [7.325, 10.488, 9.614], [8.538, 6.107, 13.448], [9.499, 6.142, 9.852], [1.843, 8.073, 8.421], [3.144, 2.26, 6.468], [8.087, 7.087, 12.235], [1.388, 6.0, 6.422], [6.131, 2.015, 10.637], [4.971, 0.527, 5.715], [1.231, 8.291, 12.149], [1.742, 9.541, 5.523], [8.227, 6.235, 10.856], [8.966, 5.626, 8.417], [10.214, 7.616, 9.975], [9.384, 4.718, 13.545], [0.643, 9.047, 7.88], [0.4, 2.81, 6.643], [0.464, 1.081, 10.162], [2.182, 4.626, 6.184], [4.067, 8.145, 11.808], [8.666, 3.593, 12.615], [7.006, 9.18, 5.47], [5.868, 2.868, 6.159], [1.496, 6.551, 7.953], [10.315, 5.756, 6.124], [2.559, 7.698, 11.415], [6.085, 8.256, 9.898], [8.16, 8.385, 6.303], [6.868, 0.645, 11.028], [8.078, 1.007, 12.011], [10.125, 0.452, 6.252], [8.85, 5.644, 6.793], [2.073, 1.408, 10.052], [0.329, 9.528, 6.342], [2.386, 8.216, 9.898], [4.987, 1.571, 8.219], [10.274, 2.119, 11.178], [2.379, 6.106, 11.564], [9.874, 1.693, 7.224], [0.111, 10.107, 10.682], [5.867, 10.085, 11.764], [2.157, 7.042, 5.445], [2.52, 6.388, 18.724], [5.61, 8.502, 11.45], [2.038, 3.637, 11.282], [9.064, 8.399, 12.148], [5.635, 9.435, 7.635], [4.702, 1.822, 6.626], [6.578, 3.609, 8.521], [3.113, 8.473, 7.497], [1.216, 4.974, 11.596], [8.773, 0.045, 15.856], [1.97, 3.516, 8.532], [2.584, 2.966, 9.924], [10.328, 1.296, 8.709], [8.047, 4.34, 6.329], [5.497, 2.667, 9.315], [7.188, 3.207, 7.051], [5.518, 9.542, 6.021], [2.609, 2.073, 22.47], [9.608, 0.603, 23.863], [4.298, 7.469, 19.047], [6.104, 2.072, 22.475], [4.354, 4.56, 24.24], [4.36, 7.001, 24.291], [4.32, 8.723, 20.629], [4.36, 9.81, 24.236], [9.641, 3.219, 18.834], [5.966, 6.251, 18.548], [7.837, 8.654, 20.518], [2.578, 10.133, 20.144], [8.109, 2.798, 16.847], [9.577, 4.719, 20.217], [9.606, 4.601, 22.283], [9.603, 7.324, 22.478], [9.614, 9.852, 22.279], [6.072, 1.01, 18.606], [0.861, 9.807, 24.234], [9.574, 1.921, 15.724], [2.606, 4.601, 22.284], [2.549, 4.904, 20.141], [9.606, 2.075, 22.477], [6.097, 4.903, 20.133], [2.219, 0.522, 12.869], [2.607, 7.322, 22.48], [7.854, 4.56, 24.238], [6.088, 3.511, 18.652], [6.111, 7.32, 22.472], [7.732, 2.205, 18.933], [7.765, 7.393, 18.688], [0.942, 3.458, 20.61], [0.861, 1.748, 24.286], [2.609, 0.602, 23.861], [1.06, 2.288, 18.782], [7.853, 7.005, 24.298], [0.632, 5.973, 20.136], [4.32, 4.748, 15.923], [7.774, 3.436, 20.612], [2.613, 9.847, 22.28], [6.107, 5.854, 23.867], [7.855, 3.19, 22.765], [4.372, 3.477, 20.628], [7.984, 0.7, 20.295], [4.335, 5.992, 20.448], [2.734, 1.045, 18.63], [6.106, 0.605, 23.866], [7.856, 8.44, 22.763], [0.622, 2.027, 16.802], [0.854, 4.557, 24.239], [7.861, 9.813, 24.231], [8.602, 5.824, 17.611], [4.402, 2.185, 19.069], [0.856, 8.438, 22.762], [7.95, 5.956, 20.207], [0.948, 8.706, 20.698], [4.392, 0.732, 20.467], [4.354, 1.753, 24.293], [4.356, 3.192, 22.765], [4.36, 8.438, 22.764], [0.85, 6.999, 24.292], [6.107, 9.85, 22.282], [9.602, 5.853, 23.868], [6.152, 10.09, 20.133], [8.135, 8.78, 17.013], [0.858, 3.19, 22.763], [2.604, 5.852, 23.87], [9.359, 4.209, 15.102], [7.855, 1.753, 24.292], [6.108, 4.598, 22.284], [9.601, 9.775, 20.102], [6.018, 8.712, 18.686], [6.28, 0.692, 14.726], [2.892, 0.052, 15.876], [8.947, 0.102, 18.065], [6.797, 1.704, 14.486], [3.848, 2.023, 13.505], [3.032, 1.269, 13.181], [9.944, 1.682, 13.797], [-0.613, 8.11, 18.88], [3.521, 0.942, 16.25], [8.609, 9.932, 16.992], [4.207, 1.85, 16.535], [2.969, 7.454, 14.604], [1.102, 7.536, 19.266], [5.733, 10.199, 14.964], [2.691, 3.554, 18.643], [8.375, 4.523, 16.573], [4.157, 7.708, 16.588], [5.476, 4.821, 15.87], [2.512, 8.765, 18.729], [6.651, 4.93, 15.723], [3.545, 7.585, 15.602], [6.556, 7.58, 12.406], [0.628, 0.653, 19.926]]}, "run_times": ["melt and quench of 2 cells with the learned potential PET-MAD, 64 runs (167 atoms): 2,160 to 5,905 s each on 4 vCPUs (AMD EPYC, Intel Xeon).", "r²SCAN relaxation, 125 runs (167 atoms): 148 to 845 s each on 16 vCPUs (AMD EPYC, Intel Xeon).", "HSE06 single point, 4 runs (167 atoms): 375 to 515 s each on 16 vCPUs (AMD EPYC)."]}